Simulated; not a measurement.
{"material": "amorphous Al₅₂Y₄₈ oxide", "family": "amorphous high-κ oxides", "design": {"base": "Al", "second": "Y", "second_percent": 48, "third": null, "third_percent": 0, "fourth": null, "fourth_percent": 0, "nitrogen": 0}, "nominal_atomic_percent": {"Al": 20.8, "O": 60.0, "Y": 19.2}, "method": "One cell of this glass, which learned potentials quenched from the melt and DFT then relaxed. One cell's values scatter about the glass's. Springs kept the hot anions from pairing. So fast a quench leaves more disorder than a real glass has, and the composition may really crystallise or unmix. VASP then calculated the cells in r²SCAN+rVV10 at one k-point, without spin. A cell counts as relaxed if no force is over 0.15 eV/Å. A learned potential proposes how the ions follow a strain or a field, and directions in which it slides are pinned. That can leave one cell's modulus a fifth too high. The moduli are Voigt's averages, an upper bound. Neighbours are counted within 1.32 times the cation's usual distance to its three nearest anions, and their means are over the cations. The mean bond length averages each kind of bond's median. The formation energy is from the elements' crystals and molecules, whose runs had their own cutoff and k-meshes, with no correction. The electrons' responses are plain r²SCAN's. The spectrum is of independent electrons on a finer mesh, with the empty bands raised by HSE06's shift. Tauc's line is fitted where α is 30,000 to 200,000 per cm, and no gap is given where it ends well below the cells' lowest transitions. The index is at 633 nm, from ε∞ in a finite field, with that spectrum's dispersion.", "check_against_measurements": {"summary": "Against measurements on dense films and bulk glasses of oxides and oxynitrides, this method's mean error, and its root-mean-square error in a change, were: density 1% low and 5% (45 cases); Young's modulus 18% low and 21% (29 cases); index 1% high and 3% (34 cases); dielectric constant κ 3% low and 37% (76 cases); Tauc gap 13% low and 23% (31 cases, and 1 with no value). Over amorphous materials of all sorts, they were 1% high and 2% for 50 bond lengths, and 1% high and 13% for 53 coordination numbers. No formation energy or thermal conductivity was compared.", "properties": {"density": {"bar": "met", "least_change_taken_as_resolved": "12%"}, "Young's modulus": {"bar": "missed, with an error in a change of 21% (23% among films), against a bar of 11% and 64% for predicting no change", "least_change_taken_as_resolved": "26%"}, "refractive index": {"bar": "missed, with an error in a change of 4.1% among films, against a bar of 3.5% and 19% for predicting no change", "least_change_taken_as_resolved": "7%"}, "dielectric constant κ": {"bar": "missed, with an error in a change of 37% (45% among films), against a bar of 15% and 90% for predicting no change", "least_change_taken_as_resolved": "57%"}, "Tauc gap": {"bar": "missed, with an error in a change of 23%, against a bar of 9% and 39% for predicting no change", "least_change_taken_as_resolved": "26%"}, "mean bond length": {"bar": "missed, with an error in a change of 2.7% among films, against a bar of 2% and 22% for predicting no change", "least_change_taken_as_resolved": "4%"}, "mean coordination number": {"bar": "missed, with an error in a change of 13% (15% among films), against a bar of 10% and 69% for predicting no change", "least_change_taken_as_resolved": "17%"}}}, "atoms_in_the_cell": {"Al": 21, "O": 60, "Y": 19}, "density_g_per_cm3": 4.318, "youngs_modulus_gpa": 136.29, "mean_coordination": 5.475, "mean_bond_length_angstrom": 2.088, "formation_energy_ev_per_atom": -3.556, "static_dielectric_constant": 13.199, "refractive_index": 1.847, "tauc_gap_ev": 5.632, "bulk_modulus_gpa": 98.334, "shear_modulus_gpa": 53.7, "electronic_dielectric_constant": 3.337, "hse06_gap_between_levels_at_gamma_ev": 5.409, "failures": [], "structure_from_the_learned_potential": {"cubic_cell_side_angstrom": 10.756, "positions_angstrom": {"Al": [[9.935, 0.05, 10.606], [1.554, 0.155, 2.095], [8.506, 8.792, 9.2], [7.16, 6.843, 0.787], [6.451, 0.244, 4.679], [9.752, 2.008, 2.256], [2.087, 3.774, 8.475], [9.732, 3.551, 8.196], [1.546, 4.604, 1.828], [5.973, 5.94, 5.439], [6.083, 4.771, 3.128], [7.199, 8.287, 3.439], [3.062, 5.64, 6.571], [1.505, 2.063, 0.09], [8.852, 6.489, 7.084], [6.489, 8.388, 6.655], [2.591, 6.663, 9.211], [5.257, 8.293, 9.456], [1.66, 10.414, 4.824], [3.226, 4.996, 3.768], [9.018, 5.076, 2.256]], "O": [[4.856, 5.866, 3.873], [0.647, 1.815, 1.711], [8.963, 8.301, 3.579], [7.765, 9.208, 7.598], [5.657, 1.186, 1.145], [7.292, 5.691, 2.317], [2.323, 0.943, 3.576], [8.963, 6.674, 0.954], [0.463, 10.096, 3.379], [9.282, 7.205, 8.684], [0.598, 10.05, 0.717], [0.271, 10.036, 6.07], [8.57, 3.876, 9.526], [6.851, 2.925, 7.063], [3.59, 3.368, 4.279], [6.42, 7.653, 4.917], [2.391, 3.528, 0.725], [4.797, 5.237, 6.628], [7.881, 0.949, 5.46], [2.766, 0.862, 0.634], [9.006, 4.745, 7.07], [2.352, 2.174, 9.1], [1.397, 4.371, 3.568], [5.05, 8.263, 7.717], [8.631, 3.352, 1.965], [6.921, 8.172, 10.025], [5.475, 3.295, 9.794], [3.024, 5.655, 2.071], [5.343, 3.723, 1.967], [7.084, 6.535, 6.937], [5.9, 9.99, 5.993], [2.829, 9.455, 2.033], [10.132, 2.337, 6.988], [0.011, 1.512, 9.924], [10.114, 7.242, 6.185], [7.178, 0.799, 9.726], [2.864, 9.163, 5.061], [2.16, 9.795, 8.431], [1.029, 7.33, 2.893], [4.824, 1.113, 7.634], [9.994, 1.876, 4.039], [6.319, 5.711, 10.467], [0.449, 4.288, 8.823], [8.886, 9.328, 0.161], [10.013, 9.958, 8.847], [3.097, 5.0, 9.206], [6.431, 8.087, 1.86], [2.223, 0.937, 6.129], [7.103, 10.088, 3.368], [9.386, 4.966, 4.003], [3.89, 7.368, 10.156], [2.272, 6.899, 7.515], [10.687, 4.944, 1.356], [5.297, 1.465, 4.417], [1.134, 7.316, 9.961], [2.417, 3.943, 6.742], [2.561, 6.158, 4.972], [6.642, 4.369, 4.767], [8.847, 0.871, 1.202], [4.771, 9.869, 10.097]], "Y": [[8.518, 3.214, 5.345], [1.425, 2.585, 4.834], [2.603, 9.336, 10.636], [0.479, 8.377, 7.71], [9.43, 10.339, 4.604], [10.275, 8.425, 1.836], [0.261, 6.231, 4.503], [0.727, 0.775, 7.914], [7.28, 2.59, 0.367], [4.37, 4.882, 0.303], [6.717, 4.645, 8.469], [10.223, 5.767, 10.151], [7.053, 0.702, 7.599], [3.792, 10.022, 6.886], [3.131, 7.833, 3.312], [4.788, 2.844, 6.096], [4.172, 1.868, 2.599], [6.842, 10.124, 0.832], [4.477, 1.324, 9.84]]}}, "structure_relaxed_by_dft": {"cubic_cell_side_angstrom": 10.734, "positions_angstrom": {"Al": [[9.901, 0.067, 10.58], [1.549, 0.17, 2.085], [8.485, 8.777, 9.18], [7.143, 6.832, 0.773], [6.444, 0.228, 4.662], [9.734, 2.012, 2.27], [2.082, 3.765, 8.453], [9.707, 3.531, 8.203], [1.535, 4.628, 1.818], [5.961, 5.919, 5.427], [6.073, 4.751, 3.117], [7.19, 8.236, 3.42], [3.051, 5.638, 6.565], [1.488, 2.077, 0.085], [8.834, 6.476, 7.074], [6.476, 8.36, 6.635], [2.583, 6.644, 9.196], [5.249, 8.262, 9.434], [1.659, 10.404, 4.81], [3.217, 4.992, 3.76], [8.993, 5.068, 2.27]], "O": [[4.852, 5.85, 3.861], [0.647, 1.824, 1.711], [8.959, 8.241, 3.567], [7.756, 9.181, 7.568], [5.64, 1.173, 1.14], [7.275, 5.691, 2.318], [2.314, 0.945, 3.572], [8.939, 6.676, 0.944], [0.455, 10.074, 3.37], [9.264, 7.189, 8.673], [0.601, 10.045, 0.703], [0.287, 10.022, 6.064], [8.546, 3.864, 9.529], [6.837, 2.907, 7.05], [3.587, 3.363, 4.264], [6.409, 7.628, 4.903], [2.345, 3.566, 0.676], [4.784, 5.218, 6.61], [7.873, 0.928, 5.445], [2.757, 0.883, 0.64], [8.986, 4.734, 7.08], [2.346, 2.162, 9.073], [1.404, 4.378, 3.555], [5.041, 8.231, 7.698], [8.59, 3.344, 1.995], [6.912, 8.153, 10.001], [5.456, 3.28, 9.77], [3.032, 5.647, 2.059], [5.347, 3.703, 1.948], [7.068, 6.517, 6.919], [5.877, 9.955, 5.971], [2.837, 9.463, 2.04], [10.092, 2.327, 6.98], [10.726, 1.539, 9.901], [10.093, 7.24, 6.177], [7.18, 0.789, 9.714], [2.859, 9.144, 5.041], [2.154, 9.78, 8.429], [1.053, 7.315, 2.854], [4.818, 1.105, 7.618], [9.985, 1.872, 4.045], [6.307, 5.697, 10.434], [0.451, 4.277, 8.813], [8.868, 9.312, 0.161], [9.982, 9.956, 8.827], [3.117, 4.992, 9.144], [6.4, 8.061, 1.848], [2.232, 0.945, 6.116], [7.104, 10.04, 3.362], [9.378, 4.959, 4.018], [3.882, 7.348, 10.143], [2.259, 6.904, 7.503], [10.637, 4.936, 1.371], [5.294, 1.453, 4.408], [1.132, 7.285, 9.964], [2.387, 3.944, 6.715], [2.56, 6.159, 4.961], [6.634, 4.351, 4.755], [8.838, 0.873, 1.214], [4.762, 9.84, 10.069]], "Y": [[8.507, 3.191, 5.342], [1.414, 2.597, 4.825], [2.604, 9.306, 10.626], [0.474, 8.368, 7.706], [9.406, 10.274, 4.606], [10.268, 8.407, 1.811], [0.259, 6.255, 4.485], [0.732, 0.779, 7.893], [7.254, 2.591, 0.378], [4.358, 4.87, 0.293], [6.694, 4.633, 8.448], [10.19, 5.747, 10.135], [7.041, 0.697, 7.584], [3.779, 9.994, 6.872], [3.157, 7.823, 3.305], [4.774, 2.827, 6.083], [4.165, 1.852, 2.599], [6.827, 10.1, 0.836], [4.465, 1.314, 9.82]]}}, "run_times": ["melt and quench on the learned potential PET-MAD-S 1.6 (with VASP's single points, to correct its pressure), 6 runs (100 atoms): 2,817 to 8,930 s each on 4 vCPUs (AMD EPYC, Intel Xeon).", "r²SCAN+rVV10 relaxation in VASP, 6 runs (100 atoms): 352 to 1,334 s each on 16 vCPUs (AMD EPYC, Intel Xeon).", "r²SCAN response to a field in VASP, 4 runs (100 atoms): 1,137 to 1,888 s each on 16 vCPUs (AMD EPYC).", "r²SCAN+rVV10 force constants in VASP, 4 runs (100 atoms): 449 to 788 s each on 16 vCPUs (AMD EPYC, Intel Xeon).", "r²SCAN+rVV10 elastic constants in VASP, 6 runs (100 atoms): 726 to 1,577 s each on 16 vCPUs (AMD EPYC, Intel Xeon).", "HSE06 levels in VASP, 4 runs (100 atoms): 194 to 300 s each on 16 vCPUs (AMD EPYC).", "r²SCAN optical spectrum in VASP, 4 runs (100 atoms): 427 to 1,645 s each on 16 vCPUs (AMD EPYC, Intel Xeon)."]}